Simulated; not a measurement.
{"formula": "SrMg2S3", "space_group": "P-3m1", "property": "point defect", "of": {"defect": "Al on Mg's site"}, "method": {"name": "HSE06 supercell at one k-point, with the atoms held where r²SCAN left them after a search in PBEsol, and corrected for its size", "program": "VASP 6.6.1, with our DFT code for the band gap and the permittivities, and pydefect 0.10.1 for the correction"}, "notes": ["Charges from +1 to −1 were calculated, in a supercell of 54 atoms whose images lie 11.6 Å apart. There, at one mean-value k-point, away from Γ, VASP relaxed eleven defect structures with PBEsol, and then, with r²SCAN, the best at each charge that the defect held. A relaxation stops, often at its first step in the second functional, once it is predicted to gain under 4 meV more in the first or 8 meV in the second, and that gain is counted. One that runs out of steps may have up to 50 meV left. The size correction (after Kumagai and Oba) uses a static permittivity of 13.7 to 15.2 by axis.", "Only the nearest neighbours are listed, so longer bonds may be left out.", "The remaining notes are on the crystal's structure and ground state.", "The gap in r²SCAN is typically 20 to 30% too narrow, by our tests."], "caution": "Some of these results are doubtful; see the notes after them.", "values": {"host_band_gap_eV": 3.54, "stable_charges": [1, 0, -1], "further_charges_may_be_stable": true, "transition_levels": [{"charges": "+1/0", "above_valence_band_eV": 3.2, "below_conduction_band_eV": 0.33}, {"charges": "0/-1", "above_valence_band_eV": 3.27, "below_conduction_band_eV": 0.27}]}, "structure": {"cell": {"a": 3.875, "c": 9.542}, "sites": [["Sr", "1a", 0, 0, 0], ["Mg", "2d", "1/3", "2/3", 0.3461], ["S", "1b", 0, 0, 0.5], ["S", "2d", "1/3", "2/3", 0.8029]], "relaxed_in": "r²SCAN", "starting_structure": "a calculated one from the Open Quantum Materials Database"}, "ground_state": {"method": "r²SCAN", "program": "our DFT code", "energy_above_hull_meV_per_atom": 76, "magnetic_order": "none"}, "notes_on_the_results": {"notes": ["VASP then ran HSE06 on four of the defect's structures and on the perfect cell, with the atoms held. Those are the states that were stable in r²SCAN or might become so, and the hybrid hasn't tested any other charge. The valence-band top is the perfect cell's highest level, moved by r²SCAN's step from its k-point to the true top, and the gap of 3.5 eV is HSE06's by our DFT code.", "As the Fermi level rises through the gap, the defect's charge goes from +1 to 0, then −1. (+1/0) lies 3.20 eV above the valence-band top and 0.33 eV below the conduction-band bottom. (0/−1) lies 3.27 eV above the valence-band top and 0.27 eV below the conduction-band bottom.", "Counting from the valence-band top, the study from r²SCAN's energies, in the same gap, has (+1/0) at 2.97 eV. That study's energy at a charge of 0 isn't plain r²SCAN's, whose self-interaction tends to spread a carrier. The trapped electron's energy is taken from its orbital, as calculated in the same structure without that carrier. Not all of that study's levels are settled.", "At a charge of +1, it has 6 S at 2.48 to 2.54 Å, where Mg had 6 S at 2.65 to 2.68 Å. At a charge of 0, with one unpaired electron and 56% of the atoms' spin on one Al, it has 6 S at 2.55 to 2.75 Å, where Mg had 6 S at 2.65 to 2.68 Å. At a charge of −1, it has 6 S at 2.72 to 2.87 Å, where Mg had 6 S at 2.65 to 2.68 Å.", "With self-interaction taken out, the study in r²SCAN traps an electron 0.56 eV from the conduction-band bottom, at a charge of 0. Methods can differ by half an eV or more on such a carrier, even on one structure.", "No starting structure put a second electron into the first one's distortion, so a state with two may lie lower than any here, which would deepen its level or add one.", "The charge 0 is stable by only 0.03 eV, which is within this method's error, so it may not be stable at all. HSE06 often makes so wide a gap too narrow, by a few tenths of an eV or, in the widest, by over 2 eV, so levels may lie further from one edge or both than is given, and one just inside the true gap may be missed."], "on_the_method": {"known_error": "Twenty donors' levels were 0.13 eV from measured ones on average, but the eight deeper than 0.1 eV were 0.3 off and the worst 1.2."}}, "run_times": {"this_property": ["Our DFT code, r²SCAN single point (6 atoms, 72 k-points): 7 s on 4 vCPUs (Intel Xeon).", "Our DFT code, HSE06 single point with band energies (6 atoms, 50 k-points, bands at 2 k-points): 9 s on 16 vCPUs (AMD EPYC).", "Our DFT code, r²SCAN single point with band energies (6 atoms, 144 k-points, bands at 4 k-points): 8 s on 4 vCPUs (Intel Xeon).", "Our DFT code, r²SCAN DFPT Γ-point phonons, permittivity and Born charges with their ground state (6 atoms, 72 k-points, further k-points of its own for the field's response): 21 s on 4 vCPUs (Intel Xeon).", "pydefect, finite-size charge corrections, 15 runs: 2 to 3 s each on 4 vCPUs (AMD EPYC), summing to 41 s.", "Its runs, timed or not, include those on the perfect crystal, and the semilocal search for the defect's structures."]}}